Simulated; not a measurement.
{"formula": "CsCuAlF6", "space_group": "Pnma", "property": "infrared spectrum", "method": {"name": "r²SCAN, from the harmonic vibrations at Γ and the Born charges, with those charges from Berry phases, and with the electronic permittivity in HSE06", "program": "dft", "known_error": "In our tests of r²SCAN on 200 measured infrared and Raman lines of 41 crystals, half of the frequencies were within 1.6% and nine in ten within 7%, soft ones worst, but no intensity was compared with a measurement; none of those tests was on a magnet."}, "notes": ["In our tests HSE06's electronic permittivity was 5% below the measured one in MnO, and 7 to 25% below PBEsol+U's in four oxides.", "By symmetry, the optical modes are 14Ag + 10B1g + 14B2g + 10B3g, seen in Raman spectra alone; 16B1u + 12B2u + 16B3u, seen in infrared spectra alone; and 13Au, seen in neither.", "Only a few kinds of bond are examined in naming a mode's motion, so it may also stretch others.", "The lines are at their harmonic, transverse frequencies, and a negative one is imaginary. Stability away from Γ wasn't calculated. Intensities are areas, averaged over directions and for a mole of the formula as it's written. A relative one has the largest as 100, and is null where symmetry forbids the line. Brackets give the direction of the field that is absorbed. Only the main shares of the kinetic energy are given.", "The remaining notes are on the crystal's structure and ground state.", "r²SCAN can choose the wrong magnetic order, or give one to a crystal that really has none."], "caution": "Some of these results are doubtful; see the notes after them.", "values": {"infrared_active_lines": 44, "strongest_line_cm-1": null, "as_calculated_for_the_unstable_structure": {"strongest_line_cm-1": 606, "its_intensity_km_per_mol": 480, "total_intensity_km_per_mol": 2450, "highest_polar_longitudinal_frequency_cm-1": 700, "lines": [{"frequency_cm-1": -45, "symmetry": "Au", "relative_intensity": null, "raman_active": false, "kinetic_energy": "F 70%, Al 17%"}, {"frequency_cm-1": 47, "symmetry": "Ag", "relative_intensity": null, "raman_active": true, "kinetic_energy": "Cs 51%, F 34%, Cu 15%"}, {"frequency_cm-1": 47, "symmetry": "B2g", "relative_intensity": null, "raman_active": true, "kinetic_energy": "Cs 87%"}, {"frequency_cm-1": 55, "symmetry": "B3u (∥ a)", "relative_intensity": 0, "raman_active": false, "kinetic_energy": "Cs 99%"}, {"frequency_cm-1": 55, "symmetry": "B1u (∥ c)", "relative_intensity": 4, "raman_active": false, "kinetic_energy": "Cs 66%, F 23%"}, {"frequency_cm-1": 55, "symmetry": "Ag", "relative_intensity": null, "raman_active": true, "kinetic_energy": "Cs 93%"}, {"frequency_cm-1": 57, "symmetry": "Au", "relative_intensity": null, "raman_active": false, "kinetic_energy": "Cs 85%"}, {"frequency_cm-1": 59, "symmetry": "B3g", "relative_intensity": null, "raman_active": true, "kinetic_energy": "Cs 94%"}, {"frequency_cm-1": 62, "symmetry": "B1g", "relative_intensity": null, "raman_active": true, "kinetic_energy": "Cs 95%"}, {"frequency_cm-1": 64, "symmetry": "Ag", "relative_intensity": null, "raman_active": true, "kinetic_energy": "Cs 52%, F 32%, Cu 16%"}, {"frequency_cm-1": 65, "symmetry": "B1u (∥ c)", "relative_intensity": 1, "raman_active": false, "kinetic_energy": "Cs 79%"}, {"frequency_cm-1": 69, "symmetry": "B2g", "relative_intensity": null, "raman_active": true, "kinetic_energy": "Cs 98%"}, {"frequency_cm-1": 70, "symmetry": "B2u (∥ b)", "relative_intensity": 5, "raman_active": false, "kinetic_energy": "Cs 60%, F 23%"}, {"frequency_cm-1": 73, "symmetry": "B3u (∥ a)", "relative_intensity": 3, "raman_active": false, "kinetic_energy": "Cs 59%, Cu 21%, F 17%"}, {"frequency_cm-1": 93, "symmetry": "B1g", "relative_intensity": null, "raman_active": true, "kinetic_energy": "F 100%"}, {"frequency_cm-1": 95, "symmetry": "B2g", "relative_intensity": null, "raman_active": true, "kinetic_energy": "F 78%"}, {"frequency_cm-1": 96, "symmetry": "Au", "relative_intensity": null, "raman_active": false, "kinetic_energy": "F 91%"}, {"frequency_cm-1": 105, "symmetry": "B3g", "relative_intensity": null, "raman_active": true, "kinetic_energy": "F 87%"}, {"frequency_cm-1": 115, "symmetry": "B1u (∥ c)", "relative_intensity": 0, "raman_active": false, "kinetic_energy": "F 67%"}, {"frequency_cm-1": 125, "symmetry": "B2g", "relative_intensity": null, "raman_active": true, "kinetic_energy": "F 74%, Cu 25%"}, {"frequency_cm-1": 125, "symmetry": "B2u (∥ b)", "relative_intensity": 3, "raman_active": false, "kinetic_energy": "F 68%, Al 16%, Cu 16%"}, {"frequency_cm-1": 126, "symmetry": "B1g", "relative_intensity": null, "raman_active": true, "kinetic_energy": "F 51%, Cu 45%"}, {"frequency_cm-1": 127, "symmetry": "Ag", "relative_intensity": null, "raman_active": true, "kinetic_energy": "F 61%, Cu 36%"}, {"frequency_cm-1": 134, "symmetry": "B3u (∥ a)", "relative_intensity": 2, "raman_active": false, "kinetic_energy": "F 74%, Al 18%"}, {"frequency_cm-1": 138, "symmetry": "Ag", "relative_intensity": null, "raman_active": true, "kinetic_energy": "F 53%, Cu 47%"}, {"frequency_cm-1": 140, "symmetry": "Au", "relative_intensity": null, "raman_active": false, "kinetic_energy": "F 79%"}, {"frequency_cm-1": 141, "symmetry": "B1u (∥ c)", "relative_intensity": 6, "raman_active": false, "kinetic_energy": "F 63%, Cu 29%"}, {"frequency_cm-1": 147, "symmetry": "B3u (∥ a)", "relative_intensity": 2, "raman_active": false, "kinetic_energy": "Cu 53%, F 38%"}, {"frequency_cm-1": 156, "symmetry": "Au", "relative_intensity": null, "raman_active": false, "kinetic_energy": "Cu 62%, F 38%"}, {"frequency_cm-1": 158, "symmetry": "B3g", "relative_intensity": null, "raman_active": true, "kinetic_energy": "F 77%, Cu 23%"}, {"frequency_cm-1": 159, "symmetry": "B2u (∥ b)", "relative_intensity": 0, "raman_active": false, "kinetic_energy": "F 86%"}, {"frequency_cm-1": 165, "symmetry": "B3u (∥ a)", "relative_intensity": 13, "raman_active": false, "kinetic_energy": "Cu 66%, F 30%"}, {"frequency_cm-1": 168, "symmetry": "B2g", "relative_intensity": null, "raman_active": true, "kinetic_energy": "F 81%, Cu 19%"}, {"frequency_cm-1": 170, "symmetry": "Ag", "relative_intensity": null, "raman_active": true, "kinetic_energy": "F 91%"}, {"frequency_cm-1": 173, "symmetry": "B3g", "relative_intensity": null, "raman_active": true, "kinetic_energy": "F 58%, Cu 41%"}, {"frequency_cm-1": 174, "symmetry": "B2u (∥ b)", "relative_intensity": 0, "raman_active": false, "kinetic_energy": "F 95%"}, {"frequency_cm-1": 180, "symmetry": "B2g", "relative_intensity": null, "raman_active": true, "kinetic_energy": "F 95%"}, {"frequency_cm-1": 184, "symmetry": "Au", "relative_intensity": null, "raman_active": false, "kinetic_energy": "F 89%"}, {"frequency_cm-1": 201, "symmetry": "B1g", "relative_intensity": null, "raman_active": true, "kinetic_energy": "F 99%"}, {"frequency_cm-1": 203, "symmetry": "B3g", "relative_intensity": null, "raman_active": true, "kinetic_energy": "F 100%"}, {"frequency_cm-1": 211, "symmetry": "B1u (∥ c)", "relative_intensity": 16, "raman_active": false, "kinetic_energy": "Cu 59%, F 39%"}, {"frequency_cm-1": 214, "symmetry": "Ag", "relative_intensity": null, "raman_active": true, "kinetic_energy": "Cu 53%, F 47%"}, {"frequency_cm-1": 221, "symmetry": "B3u (∥ a)", "relative_intensity": 0, "raman_active": false, "kinetic_energy": "F 96%"}, {"frequency_cm-1": 223, "symmetry": "B1u (∥ c)", "relative_intensity": 3, "raman_active": false, "kinetic_energy": "F 95%"}, {"frequency_cm-1": 226, "symmetry": "B3u (∥ a)", "relative_intensity": 1, "raman_active": false, "kinetic_energy": "F 98%"}, {"frequency_cm-1": 227, "symmetry": "Au", "relative_intensity": null, "raman_active": false, "kinetic_energy": "F 76%, Cu 18%"}, {"frequency_cm-1": 231, "symmetry": "B2u (∥ b)", "relative_intensity": 8, "raman_active": false, "kinetic_energy": "F 83%"}, {"frequency_cm-1": 232, "symmetry": "B1g", "relative_intensity": null, "raman_active": true, "kinetic_energy": "F 94%"}, {"frequency_cm-1": 241, "symmetry": "B2g", "relative_intensity": null, "raman_active": true, "kinetic_energy": "Cu 80%, F 20%"}, {"frequency_cm-1": 246, "symmetry": "B2u (∥ b)", "relative_intensity": 3, "raman_active": false, "kinetic_energy": "F 51%, Cu 33%, Al 16%", "motion": "stretches Cu–F"}, {"frequency_cm-1": 256, "symmetry": "B1u (∥ c)", "relative_intensity": 0, "raman_active": false, "kinetic_energy": "F 96%"}, {"frequency_cm-1": 257, "symmetry": "Ag", "relative_intensity": null, "raman_active": true, "kinetic_energy": "F 99%"}, {"frequency_cm-1": 264, "symmetry": "B1g", "relative_intensity": null, "raman_active": true, "kinetic_energy": "F 63%, Cu 37%"}, {"frequency_cm-1": 266, "symmetry": "B1u (∥ c)", "relative_intensity": 2, "raman_active": false, "kinetic_energy": "F 98%"}, {"frequency_cm-1": 267, "symmetry": "B3u (∥ a)", "relative_intensity": 0, "raman_active": false, "kinetic_energy": "F 96%"}, {"frequency_cm-1": 279, "symmetry": "B3g", "relative_intensity": null, "raman_active": true, "kinetic_energy": "F 73%, Cu 27%", "motion": "stretches Cu–F"}, {"frequency_cm-1": 287, "symmetry": "B3u (∥ a)", "relative_intensity": 0, "raman_active": false, "kinetic_energy": "F 99%"}, {"frequency_cm-1": 311, "symmetry": "B1u (∥ c)", "relative_intensity": 8, "raman_active": false, "kinetic_energy": "F 82%", "motion": "stretches Cu–F"}, {"frequency_cm-1": 317, "symmetry": "Au", "relative_intensity": null, "raman_active": false, "kinetic_energy": "Al 56%, F 44%"}, {"frequency_cm-1": 319, "symmetry": "B3g", "relative_intensity": null, "raman_active": true, "kinetic_energy": "F 100%"}, {"frequency_cm-1": 324, "symmetry": "B2u (∥ b)", "relative_intensity": 54, "raman_active": false, "kinetic_energy": "F 63%, Al 37%"}, {"frequency_cm-1": 325, "symmetry": "B3u (∥ a)", "relative_intensity": 0, "raman_active": false, "kinetic_energy": "F 82%, Al 18%"}, {"frequency_cm-1": 329, "symmetry": "B2g", "relative_intensity": null, "raman_active": true, "kinetic_energy": "F 98%"}, {"frequency_cm-1": 330, "symmetry": "Ag", "relative_intensity": null, "raman_active": true, "kinetic_energy": "F 100%"}, {"frequency_cm-1": 334, "symmetry": "B1g", "relative_intensity": null, "raman_active": true, "kinetic_energy": "F 94%"}, {"frequency_cm-1": 342, "symmetry": "Ag", "relative_intensity": null, "raman_active": true, "kinetic_energy": "F 99%"}, {"frequency_cm-1": 344, "symmetry": "B2g", "relative_intensity": null, "raman_active": true, "kinetic_energy": "F 100%"}, {"frequency_cm-1": 346, "symmetry": "Au", "relative_intensity": null, "raman_active": false, "kinetic_energy": "F 70%, Al 30%"}, {"frequency_cm-1": 350, "symmetry": "B1g", "relative_intensity": null, "raman_active": true, "kinetic_energy": "F 100%", "motion": "stretches Al–F"}, {"frequency_cm-1": 353, "symmetry": "B2u (∥ b)", "relative_intensity": 0, "raman_active": false, "kinetic_energy": "F 82%, Al 18%"}, {"frequency_cm-1": 364, "symmetry": "B2u (∥ b)", "relative_intensity": 42, "raman_active": false, "kinetic_energy": "F 53%, Al 37%"}, {"frequency_cm-1": 368, "symmetry": "B2g", "relative_intensity": null, "raman_active": true, "kinetic_energy": "F 99%"}, {"frequency_cm-1": 378, "symmetry": "Ag", "relative_intensity": null, "raman_active": true, "kinetic_energy": "F 100%"}, {"frequency_cm-1": 389, "symmetry": "B1u (∥ c)", "relative_intensity": 10, "raman_active": false, "kinetic_energy": "Cu 52%, F 48%", "motion": "stretches Cu–F"}, {"frequency_cm-1": 396, "symmetry": "B3g", "relative_intensity": null, "raman_active": true, "kinetic_energy": "F 100%", "motion": "stretches Al–F"}, {"frequency_cm-1": 400, "symmetry": "B3u (∥ a)", "relative_intensity": 0, "raman_active": false, "kinetic_energy": "F 83%, Al 17%"}, {"frequency_cm-1": 402, "symmetry": "B2g", "relative_intensity": null, "raman_active": true, "kinetic_energy": "Cu 50%, F 50%", "motion": "stretches Cu–F"}, {"frequency_cm-1": 403, "symmetry": "B1u (∥ c)", "relative_intensity": 5, "raman_active": false, "kinetic_energy": "F 72%, Al 20%"}, {"frequency_cm-1": 403, "symmetry": "Au", "relative_intensity": null, "raman_active": false, "kinetic_energy": "F 67%, Al 24%", "motion": "stretches Cu–F"}, {"frequency_cm-1": 410, "symmetry": "Ag", "relative_intensity": null, "raman_active": true, "kinetic_energy": "F 99%", "motion": "stretches Cu–F and Al–F"}, {"frequency_cm-1": 419, "symmetry": "B1u (∥ c)", "relative_intensity": 0, "raman_active": false, "kinetic_energy": "F 78%, Al 21%"}, {"frequency_cm-1": 423, "symmetry": "B2g", "relative_intensity": null, "raman_active": true, "kinetic_energy": "F 98%", "motion": "stretches Cu–F"}, {"frequency_cm-1": 425, "symmetry": "B3u (∥ a)", "relative_intensity": 8, "raman_active": false, "kinetic_energy": "F 76%, Al 18%", "motion": "stretches Cu–F"}, {"frequency_cm-1": 437, "symmetry": "B3g", "relative_intensity": null, "raman_active": true, "kinetic_energy": "F 100%", "motion": "stretches Al–F and Cu–F"}, {"frequency_cm-1": 440, "symmetry": "B1g", "relative_intensity": null, "raman_active": true, "kinetic_energy": "F 100%", "motion": "stretches Al–F"}, {"frequency_cm-1": 489, "symmetry": "B1u (∥ c)", "relative_intensity": 0, "raman_active": false, "kinetic_energy": "F 90%", "motion": "stretches Cu–F"}, {"frequency_cm-1": 516, "symmetry": "B3u (∥ a)", "relative_intensity": 62, "raman_active": false, "kinetic_energy": "F 79%, Cu 20%", "motion": "stretches Cu–F"}, {"frequency_cm-1": 518, "symmetry": "Ag", "relative_intensity": null, "raman_active": true, "kinetic_energy": "F 80%, Cu 20%", "motion": "stretches Cu–F"}, {"frequency_cm-1": 533, "symmetry": "B2g", "relative_intensity": null, "raman_active": true, "kinetic_energy": "F 100%", "motion": "stretches Cu–F"}, {"frequency_cm-1": 549, "symmetry": "B1u (∥ c)", "relative_intensity": 8, "raman_active": false, "kinetic_energy": "Al 88%", "motion": "stretches Al–F"}, {"frequency_cm-1": 550, "symmetry": "B2g", "relative_intensity": null, "raman_active": true, "kinetic_energy": "F 98%", "motion": "stretches Cu–F and Al–F"}, {"frequency_cm-1": 560, "symmetry": "B3u (∥ a)", "relative_intensity": 2, "raman_active": false, "kinetic_energy": "Al 85%, F 15%", "motion": "stretches Al–F"}, {"frequency_cm-1": 564, "symmetry": "Ag", "relative_intensity": null, "raman_active": true, "kinetic_energy": "F 100%", "motion": "stretches Al–F and Cu–F"}, {"frequency_cm-1": 566, "symmetry": "Au", "relative_intensity": null, "raman_active": false, "kinetic_energy": "F 74%, Al 26%", "motion": "stretches Al–F"}, {"frequency_cm-1": 566, "symmetry": "B2u (∥ b)", "relative_intensity": 40, "raman_active": false, "kinetic_energy": "F 73%, Al 27%", "motion": "stretches Al–F"}, {"frequency_cm-1": 571, "symmetry": "Au", "relative_intensity": null, "raman_active": false, "kinetic_energy": "Al 55%, F 45%", "motion": "stretches Al–F"}, {"frequency_cm-1": 572, "symmetry": "B2u (∥ b)", "relative_intensity": 3, "raman_active": false, "kinetic_energy": "Al 55%, F 45%", "motion": "stretches Al–F"}, {"frequency_cm-1": 599, "symmetry": "B3g", "relative_intensity": null, "raman_active": true, "kinetic_energy": "F 100%", "motion": "stretches Al–F"}, {"frequency_cm-1": 606, "symmetry": "B1u (∥ c)", "relative_intensity": 100, "raman_active": false, "kinetic_energy": "Al 60%, F 39%", "motion": "stretches Al–F"}, {"frequency_cm-1": 608, "symmetry": "B3u (∥ a)", "relative_intensity": 84, "raman_active": false, "kinetic_energy": "Al 59%, F 40%", "motion": "stretches Al–F"}, {"frequency_cm-1": 610, "symmetry": "B1g", "relative_intensity": null, "raman_active": true, "kinetic_energy": "F 99%", "motion": "stretches Al–F"}, {"frequency_cm-1": 617, "symmetry": "B2u (∥ b)", "relative_intensity": 6, "raman_active": false, "kinetic_energy": "Al 55%, F 45%", "motion": "stretches Al–F"}, {"frequency_cm-1": 617, "symmetry": "Au", "relative_intensity": null, "raman_active": false, "kinetic_energy": "Al 54%, F 46%", "motion": "stretches Al–F"}, {"frequency_cm-1": 654, "symmetry": "B1u (∥ c)", "relative_intensity": 0, "raman_active": false, "kinetic_energy": "F 50%, Al 49%", "motion": "stretches Al–F"}, {"frequency_cm-1": 690, "symmetry": "B3u (∥ a)", "relative_intensity": 1, "raman_active": false, "kinetic_energy": "Al 57%, F 43%", "motion": "stretches Al–F"}]}}, "structure": {"cell": {"a": 6.987, "b": 7.144, "c": 10.174}, "sites": [["Cs", "4c", 0.0111, 0.25, 0.3711], ["Cu", "4c", 0.2212, 0.25, 0.7434], ["Al", "4a", 0, 0, 0], ["F", "4c", 0.0357, 0.25, 0.0379], ["F", "4c", 0.467, 0.25, 0.8214], ["F", "8d", 0.1504, 0.0204, 0.8578], ["F", "8d", 0.2065, 0.5529, 0.0976]], "relaxed_in": "r²SCAN", "starting_structure": "a calculated one from the Materials Project"}, "ground_state": {"method": "r²SCAN", "program": "dft", "energy_above_hull_meV_per_atom": 0, "magnetic_order": "antiferromagnetic"}, "notes_on_the_results": {"notes": ["The second strongest line, at 608 cm⁻¹, is 84% as strong as the strongest, so a small error could make them change places. No line or strength counts as a value, since the structure is unstable.", "The Born charges, as means over directions and each element's atoms, are 1.35 for Cs, 2.18 for Cu, 3.01 for Al and −1.09 for F. A line's dipole needn't follow from the mean Born charges, since their principal values run from −1.75 to −0.60 for F.", "An imaginary frequency means that in r²SCAN the crystal would distort along that vibration. Moving the atoms along the vibration at 45i cm⁻¹ would lower the space group to P2_12_12_1.", "The remaining notes are on the crystal's structure and ground state.", "Without a U, the gap in r²SCAN of a compound with moments on an open d shell can be several times too narrow."]}, "run_times": {"this_property": ["r²SCAN finite-difference Γ-point phonons with their ground state (36 atoms, 75 k-points, spin-polarised): 54 min on 16 vCPUs (Intel Xeon).", "r²SCAN single point with Berry-phase polarisation, 32 runs (36 atoms, 144 k-points, spin-polarised): 58 s to 4.5 min each on 16 vCPUs, summing to 79 min.", "HSE06 single point (36 atoms, 24 k-points, spin-polarised): 9.2 min on 16 vCPUs (Intel Xeon).", "HSE06 DFPT permittivity and Born charges with their ground state (36 atoms, 24 k-points, further k-points of its own for the field's response, spin-polarised): 19 min on 32 vCPUs (Intel Xeon).", "Together these used 48 vCPU-hours."]}}